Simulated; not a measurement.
{"formula": "V4AlGeC2", "space_group": "P-6m2", "property": "electric field gradients and quadrupole couplings", "method": {"name": "r²SCAN", "program": "dft", "known_error": "In our tests on 74 crystals, 83 quadrupole couplings of various elements lay typically 10% from the measured ones, and within 25% four times in five, though small ones can be far off."}, "notes": ["The gradients are for atoms at rest. Vzz is the tensor's principal value of largest size. A coupling is the size of eQVzz/h, for the isotope's tabulated quadrupole moment Q (Stone, IAEA, INDC(NDS)-0833, 2021). A site's number counts its element's sites in the structure's order."], "caution": "Some of these results are doubtful; see the notes after them.", "values": {"sites": {"V1": {"Vzz_1e21_V_per_m2": 0.45, "asymmetry": 0.0, "isotope": "51V", "quadrupole_coupling_size_MHz": 0.57, "highest_NQR_line_MHz": 0.122}, "V2": {"Vzz_1e21_V_per_m2": 1.19, "asymmetry": 0.0, "isotope": "51V", "quadrupole_coupling_size_MHz": 1.5, "highest_NQR_line_MHz": 0.322}, "Al": {"Vzz_1e21_V_per_m2": -3.58, "asymmetry": 0.0, "Vzz_axis": "along c", "isotope": "27Al", "quadrupole_coupling_size_MHz": 12.7, "highest_NQR_line_MHz": 3.8}, "Ge": {"Vzz_1e21_V_per_m2": -18.1, "asymmetry": 0.0, "isotope": "73Ge", "quadrupole_coupling_size_MHz": 85.9, "highest_NQR_line_MHz": 14.3}, "C": {"Vzz_1e21_V_per_m2": 0.05, "asymmetry": 0.0}}}, "structure": {"cell": {"a": 2.94, "c": 12.59}, "sites": [["V", "2g", 0, 0, 0.3433], ["V", "2h", "1/3", "2/3", 0.1696], ["Al", "1a", 0, 0, 0], ["Ge", "1d", "1/3", "2/3", 0.5], ["C", "2i", "2/3", "1/3", 0.2556]], "relaxed_in": "r²SCAN", "starting_structure": "a calculated one, made by putting other elements into a structure from the Materials Project or the Crystallography Open Database and relaxing it with the learned potential PET-OMat"}, "ground_state": {"method": "r²SCAN", "program": "dft", "energy_above_hull_meV_per_atom": 4, "magnetic_order": "none"}, "notes_on_the_results": {"notes": ["By Löwdin's projections, Al's p orbital along the axis of Vzz holds 0.99 electrons, and the two across it 0.71 each on average. These counts move charge from anions to cations, so they compare only between sites with like neighbours, and to about 0.03 electron. In our tests such counts followed large changes of a gradient, but not always those of about 10%.", "At V1, V2, Ge and C, a coarser mesh of k-points may change the gradient by up to a quarter, or by 0.04 × 10²¹ V/m² where it is small."]}, "run_times": {"this_property": ["r²SCAN single point with electric field gradients (8 atoms, 5,488 k-points): 18 s on 16 vCPUs (AMD EPYC).", "r²SCAN single point with electric field gradients (8 atoms, 2,420 k-points): 22 s on 4 vCPUs (AMD EPYC).", "r²SCAN single point (8 atoms, 1,156 k-points): 17 s on 4 vCPUs (AMD EPYC).", "Together these used 7.4 vCPU-minutes."]}}